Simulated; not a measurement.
{"formula": "Ti2GeO6", "space_group": "Ibam", "property": "Bader charges", "method": {"name": "r²SCAN, with Bader's analysis of the density", "program": "our DFT code", "known_error": "In our tests on over 100 crystals, our DFT code's and VASP's mean charges of an element differed by 0.01 e in the median, and by about 0.3 e at most, in perchlorates, where our DFT code's match a calculation with all the electrons."}, "notes": ["Sites are numbered by element in the order of the structure's list, and are given only where an element's atoms differ by 0.05 e or more.", "A Bader charge is not an oxidation state: in a salt it's usually smaller, and in an alloy it also counts how the atoms share the space.", "Our own script averages the atoms' charges, and gives any maximum of the density on a bond between two like atoms of a non-metal or metalloid to those atoms.", "The remaining notes are on the crystal's structure and ground state.", "In a wide-gap oxide of Ti, V, Nb, Ta, Mo or W, the gap in r²SCAN is typically 0 to 15% below the measured edge of absorption, by our tests."], "structure": {"cell": {"a": 5.346, "b": 11.778, "c": 9.852}, "sites": [["Ti", "8j", 0.2305, 0.335, 0], ["Ge", "4a", 0, 0, 0.25], ["O", "8j", 0.0996, 0.7023, 0], ["O", "16k", 0.1903, 0.0852, 0.3502]], "relaxed_in": "r²SCAN", "starting_structure": "a calculated one from the Alexandria database"}, "values": {"mean_charges_e": {"Ti": 2.31, "Ge": 2.57, "O": -1.2}, "charges_of_unlike_sites_e": {"O1": -1.15, "O2": -1.22}, "mean_basin_volumes_Å3": {"Ti": 8.6, "Ge": 8.0, "O": 20.8}}, "ground_state": {"method": "r²SCAN", "program": "our DFT code", "energy_above_hull_meV_per_atom": 119, "magnetic_order": "none"}, "notes_on_the_results": {"notes": ["The basins leave out 3% of the cell, where the density is under 0.001 electrons per bohr³.", "The remaining notes are on the crystal's structure and ground state.", "The crystal's relaxation began in space group C2/c with 18 atoms in the primitive cell, and ended within 0.03 Å of the higher symmetry of space group Ibam."]}, "run_times": {"this_property": ["Our DFT code, r²SCAN single point with Bader charges (18 atoms, 144 k-points): 6 s on 16 vCPUs (AMD EPYC)."]}}